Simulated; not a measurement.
{"formula": "CsBaUCl6", "space_group": "P-31c", "property": "magnetic ground state among collinear orders", "method": {"name": "r²SCAN+U (U = 1 eV on uranium)", "program": "dft", "known_error": "On oxides and halides of Ce and uranium we have tested it on only two measured magnets, which are too few to give its error."}, "notes": ["The moments are spins alone, and a site's is that within a sphere whose radius is about 0.4 of its atom's shortest bond.", "The values with spin–orbit coupling rest on a further run, with no atom moved and the spins started along c. All the others leave it out. A small change in an actinide's spin doesn't show that the coupling matters little.", "The moments on uranium are the spins alone, without the orbital moment, which opposes the spin and is usually as large or larger. The real moments on uranium, and their order, may be quite different, or they may vanish.", "This is the lowest state found from seven collinear starts.", "In our tests on UO₂, CeO₂ and CeF₃, the gap in r²SCAN+U was about 1 to 3 eV too narrow (against the measured gaps in Chen and Kaltsoyannis, J. Phys. Chem. C 126, 11426, 2022; Lukens et al., Chemical Science, 2023; and Itoh et al., Journal of Luminescence, 2009).", "With spin–orbit coupling a gap in r²SCAN+U is usually too narrow, so it needn't be nearer the real one than the gap without."], "caution": "Some of these results are doubtful; see the notes after them.", "values": {"magnetic_order": "ferromagnetic", "kind_of_order_is_decided_in_this_method": false, "net_moment_μB_per_formula_unit": 3.0, "magnetisation_T": 0.094, "site_moments_μB": {"U": 2.72}, "with_spin_orbit": {"sizes_of_spin_moments_μB": {"U": 2.62}, "net_spin_moment_μB_per_formula_unit": 2.9}, "without_it_on_the_same_k_points": {"sizes_of_spin_moments_μB": {"U": 2.72}, "net_spin_moment_μB_per_formula_unit": 3.0}}, "structure": {"cell": {"a": 7.853, "c": 13.962}, "sites": [["Cs", "2b", 0, 0, 0], ["Ba", "2c", "1/3", "2/3", 0.25], ["U", "2d", "2/3", "1/3", 0.25], ["Cl", "12i", 0.028, 0.3875, 0.6384]], "relaxed_in": "r²SCAN+U (U = 1 eV on uranium)", "starting_structure": "a calculated one from the Alexandria database"}, "ground_state": {"method": "r²SCAN+U", "program": "dft", "energy_above_hull_meV_per_atom": 63}, "notes_on_the_results": {"notes": ["The magnetic order is undecided, since the lowest states are too close to rank with confidence. One of them has opposed spins and no net moment, and the values are for another. The spins lie 7.9 Å or more apart and hardly couple, so they would be paramagnetic at all but the lowest temperatures.", "The electrons with a U may settle in several states, and this is the lowest that a search found in this cell. A run that starts from free atoms' orbitals, with high parallel spins, ends instead in a metal. That lies 85 meV per atom above the lowest state that a search of the orbitals finds, with both on a starting guess that a learned potential had relaxed and DFT hadn't."]}}